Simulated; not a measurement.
{"film": "amorphous InGaZnO₄ of low density (4.75 g/cm³)", "defect": "one added H", "method": "Plane-wave PAW DFT in VASP 6.6.1, with the potentials In_d, Ga_d_GW, Zn, O and H, at 450 eV, in a periodic amorphous cell of about 72 metal atoms, made self-consistent at the one k-point (¼, ¼, ¼). Each run begins with a rough one in PBEsol, which in a charged cell gives a BRMIX warning, as it starts from neutral atoms. Every run is a single point at a structure that r²SCAN relaxed in our DFT code, in a cell that a learned potential had quenched. A defect's structure is a minimum from a search about one site. It needn't be the lowest there, nor its charge the stable one. The cell has one defect for about 100 O, and a uniform background cancels any charge. Its O are matched to the perfect film's by the least movement, which also names any vacant site, and a distance from the defect is from the nearest of that site and its H. r²SCAN and LAK are meta-GGAs, and HSE06 is a screened hybrid. A quadrupole coupling, as NMR sees it, is C_Q = eQV_zz/h, where V_zz is the largest principal value in size of the electric field gradient at the nucleus, with the atoms at rest and no spin. η is that tensor's asymmetry, from 0 to 1, and near 1 the sign of C_Q means little. Q is 2.85783 for ²H, −25.58 for ¹⁷O, 772 for ¹¹⁵In, 107 for ⁷¹Ga and 122 for ⁶⁷Zn, in mb (Pyykkö, Mol. Phys. 116, 1328, 2018), the last good to 8%. The cores are frozen, so their polarisation is left out. The atoms described are any H, any hydroxyl's O, the nearest metal to any H on metal and, where electrons are trapped, the nearby metal or pair of metals whose spheres gain most s electrons in r²SCAN. Beside an H, those must also match the metals that hold the electrons in our DFT code. If that leaves no O or no metal, the most changed one is added, which is that within 4 Å whose 1s level the defect moves most, up or down. In, Ga and Zn count as bonded to O within 2.65, 2.35 and 2.5 Å, and to H within 2.45, 2.2 and 2.25, and H to O within 1.3.", "film's_making": "The film is modelled by 8 cubic, periodic and stoichiometric cells of 168 atoms, with no surface and no hydrogen of their own. A learned potential cooled each from a melt, at 10 K/ps from 1,900 to 700 K, in a swollen box that it then released, which left it less dense, with wider voids. r²SCAN relaxed the cells to zero pressure, though a cube keeps a shear stress of about 1 GPa, and aged them: it put a vacancy (neutral, and +2) or a proton at each O, or a hydride beside each metal atom, relaxed, undid that and relaxed again, and kept any form that was over 0.04 eV lower with no O–O or metal–metal bond. A wider search can still find lower ones. A sputtered or ALD film isn't made so, and its structure may differ.", "known_errors": "Against PySCF's r²SCAN with all electrons in 11 small molecules, the gradients at In, Ga and Zn were on average 10 to 12% too small with the usual potentials, and 2 to 4% with semicore ones, which free the next s and p shells. With either they were about 4% too small at O, and 3% too large at H. In four cells of amorphous InGaZnO₄, semicore potentials raised In's by 10%, Ga's by 9% and Zn's by 4%. No value here is corrected for that. In five defects' cells with the usual potentials, a cutoff of 600 eV or four k-points moved an element's in r²SCAN by under 1% on average. No larger cell was tried, and no second code has repeated a film.", "lab_check": "Against seven measured couplings of Zn, Ga and O in crystalline oxides and hydroxides, r²SCAN's median miss was 20%, which misses our bar of 15%, LAK's 20% and HSE06's 18%. r²SCAN's were 20 to 26% too small at three Ga, 43% at the one Zn, and up to 17% too large at three O. With semicore potentials, which we tried afterwards, its median miss was 18%. We found none at In or H, or in a film.", "series": "Quadrupole couplings: added H atoms in amorphous InGaZnO₄ of low density (4.75 g/cm³)", "cell": {"name": "cell 4, site 166", "atoms_with_no_defect": "In24 Ga24 Zn24 O96", "side_Å": 13.71, "film's_density_g/cm³": 4.75}, "charge": "+1", "hydrogen_is": "a hydroxyl", "atoms_within_4_Å_of_the_defect_or_described_below,_by_their_numbers_in_this_cell,_xyz_in_Å": "H 168: 0.00 0.00 0.00; O 139: -0.74 0.51 0.38; O 138: 0.92 -1.64 -1.54; O 113: -0.86 -2.22 0.81; Ga 43: -0.72 0.99 2.24; In 16: -1.23 2.50 -0.25; O 73: 2.50 -1.00 0.91; Ga 25: -0.37 -2.71 -0.87; Zn 49: -2.46 -1.14 1.19; O 90: 2.10 2.35 0.85; O 151: 0.82 0.74 3.12; Zn 70: 2.74 -1.91 -0.76; O 123: 2.87 1.27 -1.47; O 166: -2.06 -0.11 2.80; O 84: 0.31 3.13 -1.50; O 163: -0.91 2.77 1.92; Ga 30: 2.00 2.84 -0.95; In 7: 3.55 0.72 0.48; In 14: 1.98 -0.98 2.92; O 147: -3.16 1.99 -0.91; O 164: -3.69 -1.30 -0.21; Ga 39: 2.04 2.09 2.66; Zn 71: 0.90 -1.79 -3.45", "nuclei": [{"nucleus": "²H of atom 168", "is": "a hydroxyl's H", "neighbours_(and_how_many_O_each_metal_has)": "nearest O at 0.973 and 2.43 Å; its O has Ga at 1.92 Å (4 O), In at 2.15 Å (5 O)", "C_Q_MHz": {"r²SCAN": 0.277, "LAK": 0.277, "HSE06": 0.278}, "η": {"r²SCAN": 0.03, "LAK": 0.02, "HSE06": 0.03}}, {"nucleus": "¹⁷O of atom 139", "is": "a hydroxyl's O", "neighbours_(and_how_many_O_each_metal_has)": "Ga at 1.92 Å (4 O), In at 2.15 Å (5 O); H at 0.973 Å", "from_the_defect_Å": 0.97, "in_the_perfect_film": "Ga at 1.85 Å (4 O), Zn at 1.96 Å (4 O), In at 2.04 Å (5 O)", "moved_from_there_Å": 0.15, "in_the_perfect_film_in_r²SCAN": {"C_Q_MHz": 3.2, "η": 0.6}, "C_Q_MHz": {"r²SCAN": -6.5, "LAK": -6.63, "HSE06": -6.56}, "η": {"r²SCAN": 0.6, "LAK": 0.56, "HSE06": 0.62}}, {"nucleus": "⁷¹Ga of atom 43", "is": "the most changed metal within 4 Å", "neighbours": "O at 1.79, 1.82, 1.82 and 1.92 Å; nearest metal Zn at 2.94 Å", "from_the_defect_Å": 2.55, "in_the_perfect_film": "O at 1.81, 1.84, 1.85 and 1.86 Å; nearest metal Zn at 2.70 Å", "moved_from_there_Å": 0.06, "in_the_perfect_film_in_r²SCAN": {"C_Q_MHz": 17.8, "η": 0.22}, "C_Q_MHz": {"r²SCAN": 24.8, "LAK": 25.0, "HSE06": 25.8}, "η": {"r²SCAN": 0.18, "LAK": 0.18, "HSE06": 0.19}}], "other_atoms_within_4_Å": {"columns": "the atom (and its neighbours), its distance from the defect in Å, C_Q in MHz in the perfect film in r²SCAN, the same here in r²SCAN, LAK and HSE06, and η here in r²SCAN", "rows": ["O 138 (GaZn2) 2.43 4.68 3.63 3.39 3.69 0.46", "O 113 (InGaZn) 2.51 4.28 3.77 3.51 3.93 0.74", "In 16 (5 O) 2.80 -310 194 190 203 0.26", "O 73 (In2Zn) 2.85 5.61 -5.46 -5.11 -5.70 0.91", "Ga 25 (4 O) 2.87 -23.2 20.0 20.1 20.9 0.73", "Zn 49 (4 O) 2.97 -20.5 32.3 32.8 33.1 0.68", "O 90 (InGa2) 3.26 -5.38 -5.46 -5.06 -5.61 0.67", "O 151 (InGa2) 3.31 4.04 4.10 3.76 4.27 0.15", "Zn 70 (4 O) 3.42 -5.7 7.6 7.8 7.7 0.90", "O 123 (InGa2) 3.47 5.80 5.66 5.21 5.91 0.55", "O 166 (GaZn3) 3.48 -1.52 -1.60 -1.51 -1.72 0.72", "O 84 (InGaZn) 3.49 4.63 4.77 4.36 4.97 0.52", "O 163 (InGa2) 3.49 4.19 4.86 4.56 5.05 0.02", "Ga 30 (4 O) 3.60 -15.9 14.3 14.4 15.0 0.97", "In 7 (5 O) 3.65 243 268 265 284 0.95", "In 14 (5 O) 3.66 235 238 234 250 0.81", "O 147 (In3) 3.84 5.17 5.45 4.87 5.78 0.46", "O 164 (In2Zn) 3.92 5.42 5.69 5.20 5.93 0.45", "Ga 39 (4 O) 3.95 -16.8 -18.3 -18.3 -18.9 0.62", "Zn 71 (4 O) 3.99 35.3 33.1 33.7 33.7 0.33"]}, "run_times": ["r²SCAN ground state, with core levels and field gradients, in VASP, 2 runs (168 to 169 atoms): 566 to 1,316 s each on 16 vCPUs (Intel Xeon).", "LAK ground state, with core levels and field gradients, in VASP (169 atoms): 1,383 s on 16 vCPUs (AMD EPYC).", "HSE06 ground state, with core levels and field gradients, in VASP (169 atoms): 5,551 s on 16 vCPUs (AMD EPYC)."]}